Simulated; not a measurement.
{"formula": "Mg6MnPt5", "space_group": "Immm", "property": "magnetocrystalline anisotropy and orbital moments", "method": {"name": "r²SCAN with spin–orbit coupling, in the projected form, by second variation, summed by tetrahedra", "program": "dft", "known_error": "On 20 ferromagnetic metals in our tests, given their measured structures and orders, it had the measured easy direction for 16 and the anisotropy constant within a factor of two for 10, but another order can reverse its sign. r²SCAN has no unique form for spins that can tilt. On 60 random magnets with small cells, in the DFT code but with smearing, older PAW data and coarser k-meshes, the spin–orbit part in its multicollinear form, which we trust less, differed from the projected form's by a median of 21%, and had the other sign for 6. In the projected form, second variation came within 10% of self-consistent runs for 56 of the 58 of those that had both."}, "notes": ["The anisotropy field is 2K/M, the magnetic hardness is √(K/μ₀M²), and the bound on the energy product is for a coercivity as large as that field.", "With so heavy an element, second variation can be a third off a self-consistent result.", "The anisotropy is for 0 K, and includes the dipolar energy. We haven't tested the orbital moments against measurements.", "An element's sites are numbered as they come in the structure.", "The remaining notes are on the crystal's structure and ground state.", "r²SCAN can give a metal moments that are too large, or that the real one lacks, and can choose the wrong order."], "values": {"anisotropy_constant_MJ_per_m3": 0.4, "anisotropy_energy_meV_per_magnetic_atom": 0.48, "easy_axis": "a", "hard_axis": "c", "direction_is_clear_of_the_k_point_error": true, "anisotropy_field_T": 4.3, "magnetic_hardness_parameter": 3.04, "bound_on_the_energy_product_kJ_per_m3": 11, "spin_magnetisation_T": 0.23, "orbital_moments_μB": {"spins along a": {"Mn": 0.014, "Pt3": 0.01}, "spins along b": {"Mn": 0.025, "Pt3": 0.018}}}, "structure": {"cell": {"a": 4.203, "b": 7.172, "c": 12.577}, "sites": [["Mg", "4g", 0, 0.2712, 0], ["Mg", "8l", 0, 0.2375, 0.329], ["Mn", "2b", 0, 0.5, 0.5], ["Pt", "2c", 0.5, 0.5, 0], ["Pt", "4i", 0, 0, 0.1526], ["Pt", "4j", 0.5, 0, 0.3258]], "relaxed_in": "r²SCAN", "starting_structure": "a calculated one from the Alexandria database"}, "ground_state": {"method": "r²SCAN", "program": "dft", "energy_above_hull_meV_per_atom": 33, "magnetic_order": "ferromagnetic"}, "notes_on_the_results": {"notes": ["Spin–orbit coupling is added to the collinear state by second variation. In r²SCAN the spin moments within atomic spheres are Mn 4.05, Pt3 −0.06 μB.", "The easiest direction is a. Spins along b cost 0.48 meV per magnetic atom more, and along c, the hardest, 0.64. The barrier between the first two is K = 0.40 MJ/m³, to within about 0.14 from the k-points and how they are summed.", "In meV per magnetic atom, the energy along b less that along a is made of +0.41 from spin–orbit coupling in second variation with smearing, +0.05 from removing the smearing and +0.02 from the dipolar fields between the atoms (without a sample's shape). Half the change in each element's spin–orbit energy is Mg +0.00, Mn −0.35, Pt +0.29. That splits what two elements cause together equally between them, and would add up to the first part if second order were exact. Here the shares add up to −0.06, which is far from it, so they are at best a rough guide to which element causes the anisotropy.", "Orbital moments are means over a site's atoms, projected on orthogonalised (Löwdin) atomic orbitals, in second variation, and positive where parallel to the atom's spin.", "The dipolar part is summed over the spin density of the run without spin–orbit coupling. It leaves out each atom's field on itself, taking an atom to be all the points that lie nearest to it.", "In its projected form, r²SCAN sees the spin density only along the direction that is being tested, so a tilt of the spins away from that direction has no exchange field.", "By the DFT code's own check, second variation's spin–orbit part may be off even in sign, through terms of higher order in the coupling or too coarse a k-mesh.", "The finest k-mesh has 6,561 points. The directions' energies are summed on it by tetrahedra, which have no smearing but converge more slowly with the k-mesh. The density, the spin and orbital moments and the elements' shares have a Gaussian smearing of 0.1 eV. The PAW data and the cutoff, of 627 eV, are the defaults of the DFT code."]}, "run_times": {"this_property": ["r²SCAN single point (12 atoms, 243 k-points, spin-polarised): 57 s on 4 vCPUs (Intel Xeon).", "NumPy and SciPy, dipolar sum over the spin density: 9 s on 4 vCPUs (Intel Xeon).", "r²SCAN single point with force-theorem magnetic anisotropy, continued from the converged state, 2 runs (12 atoms, 243 k-points, spin-polarised): 8.0 min (1,944-point k-mesh for the non-self-consistent bands) and 17 min (6,561-point k-mesh for the non-self-consistent bands) on 4 vCPUs (Intel Xeon).", "Together these used 1.7 vCPU-hours."]}}